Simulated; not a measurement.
{"formula": "KNa2PbF8", "space_group": "P2/m", "property": "Bader charges", "method": {"name": "r²SCAN, with Bader's analysis of the density", "program": "our DFT code", "known_error": "In our tests on over 100 crystals, our DFT code's and VASP's mean charges of an element differed by 0.01 e in the median, and by about 0.3 e at most, in perchlorates, where our DFT code's match a calculation with all the electrons."}, "notes": ["Sites are numbered by element in the order of the structure's list, and are given only where an element's atoms differ by 0.05 e or more.", "A Bader charge is not an oxidation state: in a salt it's usually smaller, and in an alloy it also counts how the atoms share the space.", "Our own script averages the atoms' charges, and gives any maximum of the density on a bond between two like atoms of a non-metal or metalloid to those atoms.", "The values leave out spin–orbit coupling.", "The remaining notes are on the crystal's structure and ground state.", "Where the moments lie on non-metals, the gap in r²SCAN can be far narrower than a hybrid functional's.", "r²SCAN can choose the wrong magnetic order, or give one to a crystal that really has none."], "structure": {"cell": {"a": 5.077, "b": 7.682, "c": 4.971, "beta": 90.89}, "sites": [["K", "1a", 0, 0, 0], ["Na", "2l", 0.5, 0.2737, 0.5], ["Pb", "1b", 0, 0.5, 0], ["F", "2m", 0.3126, 0, 0.4472], ["F", "2n", 0.2521, 0.5, 0.3335], ["F", "4o", 0.2236, 0.2981, 0.8458]], "relaxed_in": "r²SCAN", "starting_structure": "a calculated one from the Alexandria database"}, "values": {"mean_charges_e": {"K": 0.92, "Na": 0.91, "Pb": 2.51, "F": -0.66}, "charges_of_unlike_sites_e": {"F1": -0.46, "F2": -0.73, "F3": -0.72}, "mean_basin_volumes_Å3": {"K": 20.2, "Na": 8.5, "Pb": 13.0, "F": 17.3}}, "ground_state": {"method": "r²SCAN", "program": "our DFT code", "energy_above_hull_meV_per_atom": 22, "magnetic_order": "antiferromagnetic"}, "notes_on_the_results": {"notes": ["The basins leave out 3% of the cell, where the density is under 0.001 electrons per bohr³."]}, "run_times": {"this_property": ["Our DFT code, r²SCAN single point with Bader charges (24 atoms, 96 k-points, spin-polarised): 30 s on 16 vCPUs (Intel Xeon)."]}}